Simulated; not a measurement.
{"formula": "Ni2Sc2O7", "space_group": "Fd-3m", "property": "point defect", "of": {"defect": "interstitial Ni"}, "method": {"name": "r²SCAN supercell at one k-point, searched from several starting structures in PBEsol, relaxed in VASP, given its energies by single points in our DFT code, corrected for its size, and set against HSE06's band edges", "program": "VASP 6.6.1 for the supercells' structures, with our DFT code for their energies, our DFT code for the band edges and the permittivity, and pydefect 0.10.1 for the correction", "known_error": "This sort of defect wasn't checked systematically, but donors' levels deeper than 0.1 eV were 0.4 eV from measured ones on average, and anion vacancies' 0.6 eV; formation energies were 0.5 eV off for Schottky and Frenkel pairs, nearly all in halides, and a like calculation of neutral oxygen vacancies was 0.8 eV off. All those tests but the oxygen vacancies' had VASP's energies for the supercells, and not our DFT code's. The cells weren't relaxed again in our DFT code, which would usually change the energies only slightly. A capture's relaxation and emission peak are more sensitive to that."}, "caution": "Some of these results are doubtful; see the notes after them.", "structure": {"origin_choice": 2, "cell": {"a": 9.449}, "sites": [["Ni", "16c", 0, 0, 0], ["Sc", "16d", 0.5, 0.5, 0.5], ["O", "8b", 0.375, 0.375, 0.375], ["O", "48f", 0.335, 0.125, 0.125]], "relaxed_in": "r²SCAN", "starting_structure": "a guess, made by putting other elements into another crystal's structure, and relaxing or resizing it with learned potentials"}, "values": {"host_band_gap_eV": 2.0, "stable_charges": [4, 3, 2, 1], "further_charges_may_be_stable": true, "transition_levels": [{"charges": "+4/+3", "above_valence_band_eV": 0.42, "below_conduction_band_eV": 1.58}, {"charges": "+3/+2", "above_valence_band_eV": 0.75, "below_conduction_band_eV": 1.25}, {"charges": "+2/+1", "above_valence_band_eV": null, "below_conduction_band_eV": null}], "formation_energy_with_fermi_level_at_valence_band_top_eV": {"+4": null, "+3": -0.4, "+2": 0.35, "+1": null}, "formation_energy_with_fermi_level_in_mid_gap_eV": 2.36, "growth_for_these_energies": {"chemical_potentials_from_elements_at_0_K_eV": {"Ni": null}, "in_equilibrium_with": null}, "unpaired_electrons": {"+4": 0, "+3": null, "+2": 2}, "capture_of_a_carrier": {"charge_before": 3, "captures": "electron", "zero_phonon_line_eV": 1.25, "relaxation_energy_eV": 0.3, "mean_phonon_energy_meV": 57, "huang_rhys_factor": null, "classical_barrier_to_nonradiative_capture_eV": null, "emission_peak_if_radiative_eV": 0.95, "emission_width_at_300_K_eV": 0.34}}, "ground_state": {"method": "r²SCAN", "program": "our DFT code", "energy_above_hull_meV_per_atom": 0, "magnetic_order": "none"}, "notes_on_the_results": {"notes": ["Charges from +4 to +2 were calculated, in a supercell of 88 atoms whose images lie 9.4 Å apart. There, at one mean-value k-point, away from Γ, VASP relaxed 19 defect structures with PBEsol, and then, with r²SCAN, the best at each charge that the defect held. A relaxation stops, often at its first step in the second functional, once it is predicted to gain under 4 meV more in the first or 8 meV in the second, and that gain is counted. One that runs out of steps may have up to 50 meV left. The size correction (after Kumagai and Oba) uses a static permittivity of 22.", "Aligned by the mean electrostatic potential, HSE06's valence-band top lies 0.70 eV below r²SCAN's, and its conduction-band bottom 0.39 eV above r²SCAN's, whose gap is 0.91 eV with the supercell's settings. Unless it is said below, a deep level stays put while those edges move, so its depth changes by that edge's shift.", "The formation energies and levels are from single points in our DFT code with r²SCAN, at the same k-point, on the structures that VASP relaxed: the perfect cell's and the defect's at charges of +4, +3 and +2. The elements' energies are our DFT code's too, as the chemical potentials are. The structures, the spins, the orbitals that decide which states count, the band masses and the relaxation that follows a capture are VASP's. So are r²SCAN's own gap and band edges above.", "The level (+2/+1) isn't given: a further electron may well be held like the one before it, but this method can't show how deeply. It isn't known whether the defect can turn negative.", "At a charge of +4, it has 6 O at 1.80 to 1.97 Å. At a charge of +3, with three unpaired electrons and 57% of the atoms' spin on one Ni, it has 7 O at 1.90 to 2.21 Å. At a charge of +2, with two unpaired electrons and 68% of the atoms' spin on one Ni, it has 6 O at 1.90 to 2.08 Å.", "By these energies the crystal can't form from O₂ at 1000 K and 1 bar (−1.10 eV for O), so the growth that needs the least of that gas is taken, whether or not it is the best.", "At a charge of +3 the defect can capture an electron from the conduction-band bottom, which frees 1.25 eV. The atoms then move, by 3.0 amu^½ Å in mass-weighted distance, and give 0.30 eV to phonons, so the emission peaks at 0.95 eV. Of that relaxation, 0.08 eV is the correction for the cell's size, mostly for the ions' polarisation beyond it. The motion and its forces are only those within the cell. By the forces that set off that motion, the phonons' mean energy is 57 meV. That makes the band 0.31 eV wide at half its height in the cold, and 0.34 eV at 300 K. The classical barrier to capture and the Huang–Rhys factor are too sensitive to the small forces that were left on the initial structure to be given. Any error in HSE06's gap passes into these energies. Stiff modes rule the phonons' mean energy, and far softer ones the atoms' motion, so a Huang–Rhys factor made from that energy couldn't be trusted. This isn't the light of a transition within Ni's own d or f shells, which wasn't calculated. In our tests in GaN, this method's emission peaks were 0.15 to 0.9 eV too low.", "Where Ni has a partly filled d or f shell, its levels are less sure, since r²SCAN misplaces such a shell. The spin isn't settled, since with one unpaired electron the charge of +3 lies only about 0.05 eV higher than with three.", "Whether a charge more negative than +1 is stable isn't known, since that turns on an energy that this method can't give.", "The size correction reaches 1.8 eV, so the energy at a charge of +4 is less sure. The level (+4/+3) lies inside r²SCAN's own valence band, and would leave the gap if it moved with that edge to HSE06's. Only its likeliest places were calculated, so a lower one may have been missed. Only the nearest neighbours are listed, so longer bonds may be left out. The host's Ni may turn high-spin beside a defect, which wasn't sought, so lower states may have been missed.", "A further or more stable competing phase may rule out the chemical potentials that this study found for its formation energies, so those potentials aren't given. That would shift all its formation energies alike, by up to some tenths of an eV, so some of them aren't given. The transition levels don't depend on the chemical potentials.", "The remaining notes are on the crystal's structure and ground state.", "At its size, the gap in r²SCAN is typically 20 to 40% too narrow, by our tests, and can be under half the real one."]}, "run_times": {"this_property": ["Our DFT code, r²SCAN single point (22 atoms, 4×4×4 k-mesh): 8 s on 4 vCPUs (Intel Xeon).", "Our DFT code, HSE06 single point (22 atoms, 4×4×4 k-mesh): 49 s on 16 vCPUs (Intel Xeon).", "Our DFT code, r²SCAN single point with band energies (22 atoms, 5×5×5 k-mesh, bands at 4 k-points): 10 s on 4 vCPUs (Intel Xeon).", "Our DFT code, r²SCAN DFPT Γ-point phonons, permittivity and Born charges with their ground state (22 atoms, 5×5×5 k-mesh, further k-points of its own for the field's response): 97 s on 16 vCPUs (Intel Xeon).", "pydefect, finite-size charge corrections, 25 runs: 2 to 4 s each on 4 vCPUs, summing to 58 s.", "Our DFT code, r²SCAN single point, 4 runs (1 k-point): from 34 s (89 atoms, charged cell) to 67 s (89 atoms, spin-polarised, charged cell) on 4 vCPUs (Intel Xeon), summing to 3.6 min.", "Its runs, timed or not, include those on the perfect crystal, and any on an element, but not those behind its hull of competing phases."]}}